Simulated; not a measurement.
{"formula": "ScNiZn5", "space_group": "P4/mmm", "property": "Bader charges", "method": {"name": "r²SCAN, with Bader's analysis of the density", "program": "our DFT code", "known_error": "In our tests on over 100 crystals, our DFT code's and VASP's mean charges of an element differed by 0.01 e in the median, and by about 0.3 e at most, in perchlorates, where our DFT code's match a calculation with all the electrons."}, "notes": ["Sites are numbered by element in the order of the structure's list, and are given only where an element's atoms differ by 0.05 e or more.", "A Bader charge is not an oxidation state: in a salt it's usually smaller, and in an alloy it also counts how the atoms share the space.", "Our own script averages the atoms' charges, and gives any maximum of the density on a bond between two like atoms of a non-metal or metalloid to those atoms.", "Electrons between the atoms, as in an electride, count as an atom's unless the density has a maximum there."], "values": {"mean_charges_e": {"Sc": 1.49, "Ni": -0.59, "Zn": -0.18}, "charges_of_unlike_sites_e": {"Zn1": -0.45, "Zn2": -0.11}, "mean_basin_volumes_Å3": {"Sc": 11.0, "Ni": 14.5, "Zn": 16.6}}, "structure": {"cell": {"a": 4.152, "c": 6.29}, "sites": [["Sc", "1a", 0, 0, 0], ["Ni", "1b", 0, 0, 0.5], ["Zn", "1c", 0.5, 0.5, 0], ["Zn", "4i", 0, 0.5, 0.2975]], "relaxed_in": "r²SCAN", "starting_structure": "a calculated one from the Alexandria database"}, "ground_state": {"method": "r²SCAN", "program": "our DFT code", "energy_above_hull_meV_per_atom": 68, "magnetic_order": "none"}, "run_times": {"this_property": ["Our DFT code, r²SCAN single point with Bader charges (7 atoms, 810 k-points): 28 s on 4 vCPUs (AMD EPYC)."]}}